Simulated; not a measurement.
{"series": "the reactions of one O vacancy (at O192, a vacancy of O) in a stack of amorphous SiO₂ on amorphous InGaZnO₄, by the reagent", "what_changes": "the reagent", "about": "These values are gathered from the members' own records, and the series may have further members that aren't given here. A pair of members is compared in the methods that have both. The methods disagree on it if two put it in opposite orders, each by more than any stated margin, and it's otherwise too close to tell if one is within that margin. Signs are counted likewise. A percentage is null where the mean size is within the margin. Agreement between methods doesn't show that they're right.", "quantities": [{"quantity": "the barrier from the start, in eV", "methods_and_checks": ["Plane-wave PAW DFT, with waves that fade out about a cutoff of 510 eV and end at 561, the one k-point (¼, ¼, ¼) and 0.01 eV of Gaussian smearing. A learned potential proposed each route, and r²SCAN and HSE06 each relaxed its ends and its elastic band, unless a member's note says otherwise. The other hybrids are single points on HSE06's path, and the other functionals on r²SCAN's. Each member has its own lowest route, so the partner atoms can differ, as well as what the series changes. A route has a start and an end. Each is this route's own local minimum, with the reactants or the products side by side, and their lowest form can lie well under it. Against 10 measured activation energies of H₂'s reaction with dangling bonds and of the H's loss, with zero-point terms, HSE06 was 0.35 eV off on average (16% of their size). That missed our marks, but beat predicting no change between like cases. The others' mean misses were: HISS 0.36 eV (17%), r²SCAN 0.39 eV (18%). At the Si and Ge of a channel, its barriers counted from H₂ in the gas were on average 0.33 eV too low (21%), and its energies to free an H atom 0.48 eV too high (18%). Some of the measured barriers count from H₂ dissolved in the oxide, which could move that first error by 0.1 eV (6%) either way. Those are all in Si, SiGe, SiC or SiO₂, and no other material's, passivant's or step's energy was checked."], "members": [{"member": "H that leaves", "note": "The step is H in the O vacancy → the vacancy + H on a nearby anion, in a cell of charge +1. The two paths differ in whether Zn44–O89 and Zn50–O78 change, so some of the functionals' spread may come from that.", "HSE06": 1.41, "HISS": 1.61, "r²SCAN": 1.39}, {"member": "a proton that strips its H", "note": "The step is H in the O vacancy + H on a nearby anion → the vacancy + H₂, in a cell of charge +2. In HSE06 and r²SCAN the end lies under 0.03 eV below the top, and so is hardly a minimum. In r²SCAN another route's start, with the reactants placed otherwise, lies 0.07 eV under this one's, so the barrier from there is that much higher.", "HSE06": 0.74, "HISS": 0.72, "r²SCAN": 0.64}], "agreement": {"margin": 0.05, "all methods": {"on_each_member's_sign": {"agree": 2, "disagree": 0}, "on_each_pair's_order": {"agree": 1, "disagree": 0}}, "HISS against HSE06": {"on_each_member's_sign": {"agree": 2, "disagree": 0}, "on_each_pair's_order": {"agree": 1, "disagree": 0}, "mean_difference": 0.09, "mean_absolute_difference_as_percent_of_the_mean_size": 10.2, "mean_absolute_difference_in_changes_between_members_as_percent_of_their_mean_size": 32.8}, "r²SCAN against HSE06": {"on_each_member's_sign": {"agree": 2, "disagree": 0}, "on_each_pair's_order": {"agree": 1, "disagree": 0}, "mean_difference": -0.06, "mean_absolute_difference_as_percent_of_the_mean_size": 5.6, "mean_absolute_difference_in_changes_between_members_as_percent_of_their_mean_size": 11.9}}}, {"quantity": "the reverse barrier, in eV", "methods_and_checks": [{"for": ["H that leaves", "a proton that strips its H"], "about": "Plane-wave PAW DFT, with waves that fade out about a cutoff of 510 eV and end at 561, the one k-point (¼, ¼, ¼) and 0.01 eV of Gaussian smearing. A learned potential proposed each route, and r²SCAN and HSE06 each relaxed its ends and its elastic band, unless a member's note says otherwise. The other hybrids are single points on HSE06's path, and the other functionals on r²SCAN's. Each member has its own lowest route, so the partner atoms can differ, as well as what the series changes. A route has a start and an end. Each is this route's own local minimum, with the reactants or the products side by side, and their lowest form can lie well under it. Against 10 measured activation energies of H₂'s reaction with dangling bonds and of the H's loss, with zero-point terms, HSE06 was 0.35 eV off on average (16% of their size). That missed our marks, but beat predicting no change between like cases. The others' mean misses were: HISS 0.36 eV (17%), r²SCAN 0.39 eV (18%). At the Si and Ge of a channel, its barriers counted from H₂ in the gas were on average 0.33 eV too low (21%), and its energies to free an H atom 0.48 eV too high (18%). Some of the measured barriers count from H₂ dissolved in the oxide, which could move that first error by 0.1 eV (6%) either way. Those are all in Si, SiGe, SiC or SiO₂, and no other material's, passivant's or step's energy was checked."}, {"for": ["H₂"], "about": "Plane-wave PAW DFT, with waves that fade out about a cutoff of 510 eV and end at 561, the one k-point (¼, ¼, ¼) and 0.01 eV of Gaussian smearing. A learned potential proposed each route, and r²SCAN and HSE06 each relaxed its ends and its elastic band, unless a member's note says otherwise. The other hybrids are single points on HSE06's path, and the other functionals on r²SCAN's. Each member has its own lowest route, so the partner atoms can differ, as well as what the series changes. A route has a start and an end. Each is this route's own local minimum, with the reactants or the products side by side, and their lowest form can lie well under it. A site alone was relaxed once from the clean stack's structure, with no search for lower forms. Against 10 measured activation energies of H₂'s reaction with dangling bonds and of the H's loss, with zero-point terms, HSE06 was 0.35 eV off on average (16% of their size). That missed our marks, but beat predicting no change between like cases. The others' mean misses were: HISS 0.36 eV (17%), r²SCAN 0.39 eV (18%). At the Si and Ge of a channel, its barriers counted from H₂ in the gas were on average 0.33 eV too low (21%), and its energies to free an H atom 0.48 eV too high (18%). Some of the measured barriers count from H₂ dissolved in the oxide, which could move that first error by 0.1 eV (6%) either way. Those are all in Si, SiGe, SiC or SiO₂, and no other material's, passivant's or step's energy was checked."}], "members": [{"member": "H that leaves", "note": "The step is H in the O vacancy → the vacancy + H on a nearby anion, in a cell of charge +1. The two paths differ in whether Zn44–O89 and Zn50–O78 change, so some of the functionals' spread may come from that.", "HSE06": 0.88, "HISS": 0.93, "r²SCAN": 0.72}, {"member": "H₂", "note": "The step is the O vacancy + H₂ → 2 H on its cations. In HSE06 the program warned that an end may lie above its minimum, which would make the barrier from it too low. In HSE06 the path passes a well of at least 0.29 eV, so it is more than one step, and only one of its tops was climbed. In HSE06 the path dips at least 0.05 eV under its start on that side of the top, so the barrier from that dip is higher. In r²SCAN another route's end, with the products placed otherwise, lies 0.09 eV under this one's, so the barrier from there is that much higher.", "HSE06": 0.85, "HISS": 1.09, "r²SCAN": 0.73, "r²SCAN+rVV10": 0.71, "RPBE": 0.44}, {"member": "a proton that strips its H", "note": "The step is H in the O vacancy + H on a nearby anion → the vacancy + H₂, in a cell of charge +2. In HSE06 and r²SCAN the end lies under 0.03 eV below the top, and so is hardly a minimum. In r²SCAN another route's start, with the reactants placed otherwise, lies 0.07 eV under this one's, so the barrier from there is that much higher.", "HSE06": 0.03, "HISS": 0.06, "r²SCAN": 0.02}], "agreement": {"margin": 0.05, "all methods": {"on_each_member's_sign": {"agree": 2, "disagree": 0, "too_close_to_tell": 1}, "on_each_pair's_order": {"agree": 2, "disagree": 0, "too_close_to_tell": 1}}, "HISS against HSE06": {"on_each_member's_sign": {"agree": 2, "disagree": 0, "too_close_to_tell": 1}, "on_each_pair's_order": {"agree": 2, "disagree": 0, "too_close_to_tell": 1}, "mean_difference": 0.107, "mean_absolute_difference_as_percent_of_the_mean_size": 18.2, "mean_absolute_difference_in_changes_between_members_as_percent_of_their_mean_size": 24.7}, "r²SCAN against HSE06": {"on_each_member's_sign": {"agree": 2, "disagree": 0, "too_close_to_tell": 1}, "on_each_pair's_order": {"agree": 2, "disagree": 0, "too_close_to_tell": 1}, "mean_difference": -0.0967, "mean_absolute_difference_as_percent_of_the_mean_size": 16.5, "mean_absolute_difference_in_changes_between_members_as_percent_of_their_mean_size": 17.6}}}, {"quantity": "the reaction energy, in eV", "methods_and_checks": ["Plane-wave PAW DFT, with waves that fade out about a cutoff of 510 eV and end at 561, the one k-point (¼, ¼, ¼) and 0.01 eV of Gaussian smearing. A learned potential proposed each route, and r²SCAN and HSE06 each relaxed its ends and its elastic band, unless a member's note says otherwise. The other hybrids are single points on HSE06's path, and the other functionals on r²SCAN's. Each member has its own lowest route, so the partner atoms can differ, as well as what the series changes. A route has a start and an end. Each is this route's own local minimum, with the reactants or the products side by side, and their lowest form can lie well under it. Against 10 measured activation energies of H₂'s reaction with dangling bonds and of the H's loss, with zero-point terms, HSE06 was 0.35 eV off on average (16% of their size). That missed our marks, but beat predicting no change between like cases. The others' mean misses were: HISS 0.36 eV (17%), r²SCAN 0.39 eV (18%). At the Si and Ge of a channel, its barriers counted from H₂ in the gas were on average 0.33 eV too low (21%), and its energies to free an H atom 0.48 eV too high (18%). Some of the measured barriers count from H₂ dissolved in the oxide, which could move that first error by 0.1 eV (6%) either way. Those are all in Si, SiGe, SiC or SiO₂, and no other material's, passivant's or step's energy was checked."], "members": [{"member": "H that leaves", "note": "The step is H in the O vacancy → the vacancy + H on a nearby anion, in a cell of charge +1. The two paths differ in whether Zn44–O89 and Zn50–O78 change, so some of the functionals' spread may come from that.", "HSE06": 0.54, "HISS": 0.68, "r²SCAN": 0.67}, {"member": "a proton that strips its H", "note": "The step is H in the O vacancy + H on a nearby anion → the vacancy + H₂, in a cell of charge +2. In HSE06 and r²SCAN the end lies under 0.03 eV below the top, and so is hardly a minimum. In r²SCAN another route's start, with the reactants placed otherwise, lies 0.07 eV under this one's, so the barrier from there is that much higher.", "HSE06": 0.71, "HISS": 0.67, "r²SCAN": 0.62}], "agreement": {"margin": 0.05, "all methods": {"on_each_member's_sign": {"agree": 2, "disagree": 0}, "on_each_pair's_order": {"agree": 0, "disagree": 0, "too_close_to_tell": 1}}, "HISS against HSE06": {"on_each_member's_sign": {"agree": 2, "disagree": 0}, "on_each_pair's_order": {"agree": 0, "disagree": 0, "too_close_to_tell": 1}, "mean_difference": 0.05, "mean_absolute_difference_as_percent_of_the_mean_size": 14.4, "mean_absolute_difference_in_changes_between_members_as_percent_of_their_mean_size": 105.9}, "r²SCAN against HSE06": {"on_each_member's_sign": {"agree": 2, "disagree": 0}, "on_each_pair's_order": {"agree": 0, "disagree": 0, "too_close_to_tell": 1}, "mean_difference": 0.02, "mean_absolute_difference_as_percent_of_the_mean_size": 17.6, "mean_absolute_difference_in_changes_between_members_as_percent_of_their_mean_size": 129.4}}}]}